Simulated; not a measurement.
{"material": "amorphous Si₄₂S₅₈", "nominal_atomic_percent": {"S": 58.0, "Si": 42.0}, "how_its_cells_were_made": "A learned potential (a NEP) cooled 6 melts of about 100 atoms (starting temperature 1200 K) at 0.7 K/ps, under 0.3 GPa, and another, PET-MAD, annealed them. VASP, in r²SCAN+rVV10 without spin, then relaxed each glass's atoms and volume at 0 K. The melts were cooled under a load, which was chosen to bring six trial glasses near their measured densities. So fast a quench leaves more disorder than a real glass has, and the composition may really crystallise or unmix.", "cell": "Number 3 of 6. One cell's values scatter about the glass's.", "atoms_in_the_cell": {"S": 58, "Si": 42}, "structure": {"method": "A learned potential's quench, last relaxed in r²SCAN+rVV10 by our DFT code.", "cubic_cell_side_angstrom": 14.15, "positions_angstrom": {"S": [[1.02, 2.95, 11.28], [12.89, 2.8, 6.26], [1.67, 4.48, 3.04], [11.12, 11.25, 5.36], [2.24, 11.27, 10.19], [7.0, 12.55, 10.11], [2.59, 12.82, 4.66], [12.82, 7.31, 13.75], [11.51, 5.77, 4.5], [9.2, 2.91, 13.82], [13.03, 10.8, 10.78], [8.14, 10.13, 4.74], [9.97, 11.86, 2.08], [10.64, 8.75, 2.62], [8.28, 1.79, 10.43], [3.48, 7.77, 6.29], [1.61, 1.93, 0.44], [8.1, 0.54, 2.03], [9.21, 10.3, 8.28], [8.0, 6.39, 5.75], [1.4, 1.97, 8.1], [12.41, 8.76, 7.77], [13.97, 5.08, 8.92], [11.07, 7.83, 10.66], [11.66, 2.57, 9.71], [4.78, 4.96, 4.8], [12.48, 3.88, 13.43], [4.12, 1.59, 10.1], [10.17, 13.33, 9.91], [1.33, 9.73, 13.18], [0.23, 8.34, 4.96], [9.22, 5.46, 1.96], [3.79, 0.68, 2.74], [0.54, 11.23, 6.82], [6.04, 3.07, 12.72], [2.5, 11.82, 1.18], [11.26, 0.49, 0.13], [2.73, 6.53, 12.17], [9.37, 6.81, 13.33], [9.04, 3.25, 4.77], [9.91, 1.48, 7.19], [5.22, 11.23, 12.97], [11.0, 10.09, 13.36], [3.37, 4.78, 9.28], [4.22, 0.1, 13.25], [4.01, 11.16, 7.24], [7.84, 9.82, 0.58], [8.21, 12.98, 6.76], [6.43, 7.56, 3.11], [8.13, 13.53, 13.1], [10.37, 4.98, 7.59], [5.46, 11.73, 2.46], [5.18, 9.51, 9.77], [11.57, 2.88, 2.48], [1.6, 4.95, 6.26], [0.51, 8.05, 10.33], [0.9, 7.7, 1.88], [6.65, 8.03, 11.88]], "Si": [[9.7, 5.09, 5.53], [9.91, 10.0, 1.04], [11.2, 2.61, 0.4], [4.29, 1.98, 12.2], [8.53, 12.25, 8.7], [12.77, 5.46, 0.74], [7.57, 7.93, 13.78], [8.34, 13.92, 11.08], [4.4, 10.85, 0.8], [2.34, 8.84, 4.83], [3.07, 8.44, 13.03], [10.0, 10.48, 3.71], [11.3, 3.07, 7.62], [7.98, 4.04, 3.05], [2.34, 3.09, 12.94], [0.33, 3.68, 7.38], [2.63, 5.22, 13.87], [0.84, 10.01, 11.15], [3.67, 1.38, 0.74], [5.47, 2.96, 0.7], [1.77, 5.78, 8.24], [0.21, 9.11, 6.94], [6.72, 2.18, 2.52], [6.71, 5.7, 4.14], [5.94, 7.04, 1.07], [0.95, 5.62, 1.36], [9.19, 11.12, 6.27], [4.6, 5.1, 1.05], [11.2, 5.0, 2.52], [3.29, 9.96, 8.87], [2.46, 2.88, 9.71], [2.1, 8.11, 7.97], [10.01, 1.33, 9.27], [11.03, 8.02, 12.81], [4.14, 8.56, 0.95], [9.12, 0.87, 0.21], [3.57, 5.54, 3.11], [4.93, 9.36, 11.91], [3.58, 12.72, 2.76], [2.42, 11.02, 5.78], [2.87, 7.81, 2.77], [12.75, 8.88, 9.87]]}}, "density": {"method": "The volume that VASP's r²SCAN+rVV10 gave after the learned potential's quench.", "known_error": "It was about 4% under the measured density in 32 chalcogenide glasses and films.", "g_per_cm3": 1.78}, "thermal_conductivity": {"method": "Calculated by the harmonic theory of Allen and Feldman, in r²SCAN+rVV10 without spin, by our plane-wave PAW DFT code. That relaxed the cell's atoms again at its volume, to 0.003 eV/Å, and found its force constants by perturbation theory, at 300 eV and Γ. They were interpolated to 4×4×4 wavevectors, with the long-ranged forces of the Born charges. A mode's diffusivity sums its couplings to the others by the heat flux, and we gave that sum's delta function a Gaussian's standard deviation of 0.84 meV, which is four spacings of the lower half of the modes. The modes have Bose–Einstein statistics, and the structure is frozen at every temperature. Anharmonicity, the long free paths of sound waves, any electrons' heat and a film's interfaces are left out.", "known_error": "It usually reads low, and it failed its check on changes. For about 35 chalcogenide glasses and films at room temperature, it gave a median of about 0.75 of the measured value, and 0.6 to 1.15 for eight in ten. Most bulk selenides read about 0.7, as did Ge₂Sb₂Te₅, the best-measured film, while one laboratory's films and two Te-rich glasses mostly read high. It followed the changes among bulk Ge–Ga–Se glasses, but among like tellurides it did worse than assuming none. Other temperatures are unchecked, and many such glasses soften or crystallise below 600 K.", "at_300_k_w_per_m_k": 0.268, "along_x_y_and_z_at_300_k_w_per_m_k": [0.236, 0.212, 0.356], "by_temperature_w_per_m_k": {"100 K": 0.183, "150 K": 0.22, "200 K": 0.243, "250 K": 0.258, "300 K": 0.268, "400 K": 0.28, "500 K": 0.286, "600 K": 0.29}}, "dielectric_response": {"method": "Perturbation theory in r²SCAN+rVV10 by our DFT code, on one shifted k-point, with the ions' part from the harmonic modes at Γ. One soft mode can dominate that part in a cell.", "known_error": "These weren't checked against measurements, and defect levels in a quenched cell's gap can inflate them. In 99 chalcogenide cells the electronic constant was a median 6% above that of a method in VASP, and the static one 9%.", "electronic_dielectric_constant": 4.1, "static_dielectric_constant": 5.34, "mean_born_charges_e": {"S": -1.27, "Si": 1.76}}, "run_times": ["r²SCAN+rVV10 relaxation, perturbation theory with a field and Allen–Feldman sums in our DFT code (100 atoms): 471 s on 16 vCPUs (AMD EPYC)."]}